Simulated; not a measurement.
{"formula": "SrSi2", "space_group": "P4_332", "property": "Seebeck coefficient against doping and temperature", "of": {"carriers": "holes"}, "method": {"name": "Boltzmann equation at a constant relaxation time, on r²SCAN's bands with spin–orbit coupling", "program": "The DFT code and BoltzTraP2 26.3.1", "known_error": "In our tests on six undoped semimetals at 300 K, it had the wrong sign in four, and missed the measured coefficients by 9 to 177 μV/K. In later tests with the DFT code on ScAs and WSi₂, whose bands overlap by over 1 eV, it had the right signs, and missed their small coefficients by up to 7 μV/K. In our tests on 18 doped crystals with gaps under 1 eV in r²SCAN, it missed 76 measured coefficients by 24 μV/K in the median, and nine in ten by under 100."}, "notes": ["BoltzTraP2 interpolated the bands from 150 k-points that symmetry leaves distinct, and misses further points near the edges by about 1 meV.", "Each mass is that of one parabolic band with as many holes and the same conductivity or Seebeck coefficient. Those are of the holes alone, and count the undoped crystal's own among them.", "While one sign of carrier conducts, the coefficient depends on how the relaxation time changes with energy, and not on its length. The second set of values has scattering in proportion to the density of states, which in doped crystals missed measurements by more, nearly always falling short, and sometimes had the wrong sign. Among undoped semimetals it had the measured sign in CoSi, NbP, NbAs, TaAs and ScAs, but on r²SCAN's bands not in Fe₂VAl.", "Doping only moves the Fermi level in the static crystal's bands, which is crude at 10²¹ per cm³. Phonon drag and polarons are left out, and whether the crystal can be so doped or so heated isn't calculated."], "caution": "Some of these results are doubtful; see the notes after them.", "values": {"net_doping_per_cm3": [1e+18, 1e+19, 1e+20, 1e+21], "seebeck_coefficient_microvolt_per_K": {"300 K": [45, 50, 76, 28], "600 K": [62, 64, 78, 52], "900 K": [62, 63, 72, 66]}, "seebeck_coefficient_with_scattering_by_density_of_states_microvolt_per_K": {"300 K": [91, 90, 66, 40], "600 K": [72, 72, 65, 51], "900 K": [73, 73, 73, 60]}, "conductivity_over_relaxation_time_1e18_per_ohm_m_s": {"300 K": [10, 11, 14, 63], "600 K": [20, 20, 22, 61], "900 K": [28, 28, 30, 60]}, "undoped_seebeck_coefficient_microvolt_per_K": {"300 K": 44, "600 K": 62, "900 K": 62}, "undoped_seebeck_coefficient_with_scattering_by_density_of_states_microvolt_per_K": {"300 K": 91, "600 K": 72, "900 K": 73}, "undoped_conductivity_over_relaxation_time_1e18_per_ohm_m_s": {"300 K": 10, "600 K": 20, "900 K": 28}, "undoped_carriers_of_each_sign_per_cm3": {"300 K": 7e+19, "600 K": 1.7e+20, "900 K": 2.9e+20}, "fermi_level_below_the_valence_band_top_eV": {"300 K": [0.05, 0.06, 0.08, 0.28], "600 K": [0.08, 0.08, 0.1, 0.28], "900 K": [0.09, 0.09, 0.11, 0.27]}, "conductivity_mass_in_electron_masses": {"300 K": [0.25, 0.25, 0.26, 0.45], "600 K": [0.31, 0.31, 0.32, 0.47], "900 K": [0.38, 0.38, 0.39, 0.49]}, "seebeck_mass_in_electron_masses": {"300 K": [0.9, 0.91, 0.92, 0.95], "600 K": [0.98, 0.98, 0.99, 0.9], "900 K": [0.97, 0.97, 0.97, 0.85]}, "highest_power_factor_over_relaxation_time_1e10_W_per_m_K2_s": {"300 K": 11, "600 K": 25, "900 K": 30}, "doping_at_that_power_factor_per_cm3": {"300 K": 4e+20, "600 K": 5e+20, "900 K": 6e+20}, "seebeck_coefficient_at_that_power_factor_microvolt_per_K": {"300 K": 60, "600 K": 82, "900 K": 80}, "overlap_of_these_bands_eV": 0.05}, "structure": {"cell": {"a": 6.544}, "sites": [["Sr", "4a", 0.125, 0.125, 0.125], ["Si", "8c", 0.4218, 0.4218, 0.4218]], "relaxed_in": "r²SCAN", "starting_structure": "a measured one from the Crystallography Open Database"}, "ground_state": {"method": "r²SCAN", "program": "dft", "energy_above_hull_meV_per_atom": 0, "magnetic_order": "none"}, "notes_on_the_results": {"notes": ["The undoped crystal's own electrons and holes change the coefficient by 10 μV/K or more up to 10²⁰ per cm³ at 300 K, up to 10²⁰ at 600 K and up to 10²⁰ at 900 K, and the second set's often at heavier doping and lower temperature too. Those values hang on the overlap, and on giving electrons and holes the same relaxation time. r²SCAN can close a real gap. HSE06 gives these bands a gap of 0.05 eV.", "The bands have an overlap of 0.05 eV, against an overlap of 0.06 eV without spin–orbit coupling. A narrow gap or an overlap can change much with the method, and these results with it.", "Within 0.3 eV of their top, the valence bands have maxima at a point near k = (0.33, 0, 0) (6 valleys). Here k is in the reciprocal axes of the conventional cell. Valleys with a barrier of under 15 meV between them count as one.", "If the real crystal has a gap, even HSE06 may leave it too narrow or closed, since the structure was relaxed without one, which can move the bonds that set it.", "The undoped values hang on the overlap, and the coefficient above all on the assumption that electrons and holes have the same relaxation time.", "The highest power factor is sought among the dopings of 10¹⁷ to 10²¹ per cm³ that give the coefficient the carriers' own sign, and leave the Fermi level within 0.5 eV of the overlap. At 300, 600 and 900 K its coefficient is under 100 μV/K in size, so the carriers' own conduction of heat would leave a poor thermoelectric.", "The remaining notes are on the crystal's structure and ground state.", "The ground state's bands, in r²SCAN, touch or overlap only slightly, and that functional can close a real gap."]}, "run_times": {"this_property": ["r²SCAN+SOC single point with band energies, 4 runs (12 atoms, 256 k-points): from 17 s (bands at 14 k-points) to 36 s (bands at 65 k-points) on 16 vCPUs (AMD EPYC), summing to 1.9 min.", "BoltzTraP2, band interpolation and Boltzmann transport (12 atoms, 18 bands, 150 irreducible k-points): 6 s on 4 vCPUs (AMD EPYC).", "BoltzTraP2, band interpolation and search for valleys (12 atoms, 18 bands, 150 irreducible k-points): 4 s on 4 vCPUs (AMD EPYC).", "Together these used 31 vCPU-minutes."]}}